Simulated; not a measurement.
{"formula": "CsLiIn2Br8", "space_group": "R32", "property": "refractive index and optical absorption", "method": {"name": "r²SCAN+rVV10 by independent particles, moved to HSE06's gap, without excitons, local fields, phonons or spin–orbit coupling", "program": "dft", "known_error": "In our tests on 54 crystals with direct gaps over 1.2 eV, it missed the refractive index measured below the gap by 3% on average, while Abbe numbers were about a quarter too high, and absorption near the edge was often only half the measured."}, "notes": ["The onsets share the error of HSE06's gap. In our tests on 31 oxides and halides of Zn, Cd, Ga, In, Ge, Sn or Sb, HSE06's gap was nearly always narrower than the measured one, by 0.55 eV on average.", "Coordinates of k are in the reciprocal axes of the conventional cell.", "The remaining notes are on the crystal's structure and ground state.", "The gap of a halide in r²SCAN+rVV10 is typically 25 to 35% too narrow, by our tests."], "caution": "Some of these results are doubtful; see the notes after them.", "values": {"refractive_index_at_long_wavelengths": 1.84, "electronic_permittivity": 3.38, "refractive_index_at_589_nm": 1.89, "refractive_index_at_589_nm_by_polarisation": {"across c": 1.9, "along c": 1.86}, "birefringence_at_long_wavelengths": 0.032, "birefringence_at_589_nm": 0.039, "abbe_number": 23, "onset_of_direct_absorption_at_1_per_μm_eV": 4.12, "onset_above_band_gap_eV": 0.18, "onset_of_direct_absorption_at_10_per_μm_eV": 4.45, "direct_absorption_at_589_nm_per_μm": 0, "efficiency_of_an_ideal_solar_cell_0.5_μm_thick_by_direct_absorption_percent": 0.0}, "structure": {"cell": {"a": 6.764, "c": 30.586}, "sites": [["Cs", "3a", 0, 0, 0], ["Li", "3b", 0, 0, 0.5], ["In", "6c", 0, 0, 0.2505], ["Br", "6c", 0, 0, 0.3329], ["Br", "18f", -0.0012, 0.3569, 0.2271]], "relaxed_in": "r²SCAN+rVV10", "starting_structure": "a calculated one from the Alexandria database"}, "ground_state": {"method": "r²SCAN+rVV10", "program": "dft", "energy_above_hull_meV_per_atom": 62, "magnetic_order": "none"}, "notes_on_the_results": {"notes": ["Every transition is moved up by 0.72 eV, which makes the least direct gap 3.99 eV, as in HSE06. The band gap in HSE06 is 3.95 eV, and without phonons nothing is absorbed between the two.", "The transition across r²SCAN+rVV10's least direct gap, at a point near k = (0, 0, 0.25), is weak: its Kane energy 2|p|²/m is 0.21 eV, as a mean over polarisations (0.32 across c and 0.00 along c). The first transition at that point whose mean Kane energy is 1 eV or more lies 0.15 eV higher.", "Some polarisation reaches 1 per μm at 4.11 eV, and at 4.32 eV all of them do, a spread of 0.21 eV. By axis, it is first reached at 4.11 eV across c and 4.32 eV along c.", "Up to 11 eV, the mean ε₂, smoothed by 0.1 eV, has peaks of 2.4 at 4.9 eV, 2.2 at 5.7 eV, 4.0 at 7.4 eV and 4.6 at 9.3 eV.", "Spin–orbit coupling, which is left out, narrows the least direct gap by 0.14 eV, and may move the onsets by as much."]}, "run_times": {"this_property": ["HSE06 single point with band energies (12 atoms, 16 k-points, bands at 4 k-points): 27 s on 16 vCPUs (Intel Xeon).", "r²SCAN+rVV10 single point with independent-particle optics (12 atoms, 49 k-points, 117 bands, k·p interpolation between the k-points): 64 s on 4 vCPUs (Intel Xeon).", "r²SCAN+rVV10 single point with independent-particle optics (12 atoms, 49 k-points, 1 k-point for the optics, 29 empty bands): 50 s on 4 vCPUs (Intel Xeon).", "Together these used 15 vCPU-minutes."]}}